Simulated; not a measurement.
{"formula": "KMgF3", "space_group": "Pm-3m", "property": "point defect", "of": {"defect": "interstitial H"}, "method": {"name": "HSE06 supercell at one k-point, with the atoms held where r²SCAN left them after a search in PBEsol, and corrected for its size", "program": "VASP 6.6.1, with our DFT code for the band gap and the permittivities, and pydefect 0.10.1 for the correction", "known_error": "Hydrogen's levels were 0.09 eV from measured ones on average in eight semiconductors, though in wide gaps it came out deep where a shallow state is also seen."}, "notes": ["Charges from +1 to −1 were calculated, in a supercell of 60 atoms whose images lie 9.8 Å apart. There, at one mean-value k-point, away from Γ, VASP relaxed nine defect structures with PBEsol, and then, with r²SCAN, the best at each charge that the defect held. A relaxation stops, often at its first step in the second functional, once it is predicted to gain under 4 meV more in the first or 8 meV in the second, and that gain is counted. One that runs out of steps may have up to 50 meV left. The size correction (after Kumagai and Oba) uses a static permittivity of 6.2.", "Only its likeliest places were calculated, so a lower one may have been missed. Only the nearest neighbours are listed, so longer bonds may be left out.", "The remaining notes are on the crystal's structure and ground state.", "The gap of a halide in r²SCAN is typically 25 to 35% too narrow, by our tests."], "caution": "Some of these results are doubtful; see the notes after them.", "values": {"host_band_gap_eV": 9.61, "stable_charges": [1, -1], "further_charges_may_be_stable": true, "transition_levels": [{"charges": "+1/-1", "above_valence_band_eV": 6.61, "below_conduction_band_eV": 3.0}]}, "structure": {"cell": {"a": 3.981}, "sites": [["K", "1a", 0, 0, 0], ["Mg", "1b", 0.5, 0.5, 0.5], ["F", "3c", 0, 0.5, 0.5]], "relaxed_in": "r²SCAN", "starting_structure": "a measured one from the Crystallography Open Database"}, "ground_state": {"method": "r²SCAN", "program": "our DFT code", "energy_above_hull_meV_per_atom": 0, "magnetic_order": "none"}, "notes_on_the_results": {"notes": ["VASP then ran HSE06 on three of the defect's structures and on the perfect cell, with the atoms held. Those are the states that were stable in r²SCAN or might become so, and the hybrid hasn't tested any other charge. The valence-band top is the perfect cell's highest level, moved by r²SCAN's step from its k-point to the true top, and the gap of 9.6 eV is HSE06's by our DFT code.", "As the Fermi level rises through the gap, the defect's charge goes from +1 to −1. (+1/−1) lies 6.61 eV above the valence-band top and 3.00 eV below the conduction-band bottom. It takes more than one electron at once, but there the charge 0 lies 0.09 eV higher, so near that a negative U isn't shown.", "Counting from the valence-band top, the study from r²SCAN's energies, in the same gap, has (+1/0) at 6.46 eV; (0/−1) at 6.60 eV.", "At a charge of +1, it has 2 F at 1.15 Å. At a charge of −1, it has 2 Mg at 2.01 to 2.03 Å, 3 F at 2.13 to 2.41 Å and 2 K at 2.34 Å, and one F atom has moved 1.0 Å away from it.", "HSE06 often makes so wide a gap too narrow, by a few tenths of an eV or, in the widest, by over 2 eV, so levels may lie further from one edge or both than is given, and one just inside the true gap may be missed."]}, "run_times": {"this_property": ["Our DFT code, r²SCAN single point (5 atoms, 128 k-points): 5 s on 4 vCPUs (AMD EPYC).", "Our DFT code, HSE06 single point with band energies (5 atoms, 5×5×5 k-mesh, bands at 1 k-point): 14 s on 16 vCPUs (AMD EPYC).", "Our DFT code, r²SCAN single point with band energies (5 atoms, 250 k-points, bands at 4 k-points): 5 s on 4 vCPUs (AMD EPYC).", "Our DFT code, r²SCAN DFPT Γ-point phonons, permittivity and Born charges with their ground state (5 atoms, 128 k-points, further k-points of its own for the field's response): 13 s on 4 vCPUs (AMD EPYC).", "pydefect, finite-size charge corrections, 11 runs: 2 to 3 s each on 4 vCPUs (AMD EPYC), summing to 28 s.", "Its runs, timed or not, include those on the perfect crystal, and the semilocal search for the defect's structures."]}}